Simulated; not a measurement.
{"formula": "MnTeS", "space_group": "R-3m", "property": "band gap", "method": {"name": "HSE06, without phonons or spin–orbit coupling", "program": "dft", "known_error": "In our tests HSE06 left no gap in two magnets that are measured to have one of about 1 eV or more."}, "notes": ["The calculation keeps the crystal's symmetry, so it could miss a gap that needs orbitals or charges to order, or atoms to pair.", "The remaining notes are on the crystal's structure and ground state.", "Without a U, r²SCAN+rVV10 can turn an insulating sulfide or selenide with moments into a metal, as r²SCAN did GaV₄S₈ in our tests, though most such metals had no gap in HSE06 either.", "r²SCAN+rVV10 can give a metal moments that are too large, or that the real one lacks, and can choose the wrong order.", "r²SCAN's large moments on Mn made several metals' volumes over 5% too large in our tests."], "caution": "The crystal's structure or ground state is in some doubt; see the notes after the results.", "values": {"band_gap_eV": 0.0}, "structure": {"cell": {"a": 3.591, "c": 35.537}, "sites": [["Mn", "6c", 0, 0, 0.0699], ["Te", "6c", 0, 0, 0.2151], ["S", "6c", 0, 0, 0.371]], "relaxed_in": "r²SCAN+rVV10", "starting_structure": "a calculated one from the Alexandria database"}, "ground_state": {"method": "r²SCAN+rVV10", "program": "dft", "energy_above_hull_meV_per_atom": 165, "band_gap_eV": 0.0, "band_gap_with_spin_orbit_eV": 0.0, "magnetic_order": "antiferromagnetic", "kind_of_order_is_decided_in_this_method": false}, "notes_on_the_results": {"notes": ["The remaining notes are on the crystal's structure and ground state.", "The crystal's relaxation began in space group C2/m with 6 atoms in the primitive cell, and ended within 0.03 Å of the higher symmetry of space group R-3m.", "Another structure of this formula, one built by analogy with a form of ReTeS, in space group F-43m, lies 50 meV per atom below the crystal.", "The magnetic order is undecided, since the lowest states are too close to rank with confidence."]}, "run_times": {"this_property": ["HSE06 single point with band energies, 2 runs (12 atoms, 64 k-points, bands at 6 k-points, spin-polarised): 1.7 to 1.8 min each on 16 vCPUs (Intel Xeon).", "PBEsol+U single point, 6 runs (12 atoms, 16 k-points, spin-polarised): 10 to 20 s each on 4 vCPUs (Intel Xeon), summing to 97 s.", "PBEsol+U search for the lowest filling of the orbitals (12 atoms, 16 k-points, spin-polarised, light settings): 34 s on 4 vCPUs (Intel Xeon).", "Together these used 63 vCPU-minutes."]}}